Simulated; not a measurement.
{"formula": "CdSnAsP", "space_group": "I2_12_12_1", "property": "point defect", "of": {"defect": "C on As's site"}, "method": {"name": "DD-RSH-CAM supercell at one k-point, with the atoms held where r²SCAN+rVV10 left them after a search in PBEsol, and corrected for its size", "program": "VASP 6.6.1, with our DFT code for the band gap and the permittivities, and pydefect 0.10.1 for the correction", "known_error": "Four deep acceptors' levels were 0.4 to 1.2 eV deeper than measured."}, "notes": ["Those differ slightly, which adds to the error of any difference between the runs, and can by itself fail a check.", "Charges from +1 to −1 were calculated, in a supercell of 48 atoms whose images lie 11.2 Å apart. There, at one mean-value k-point, away from Γ, VASP relaxed eight defect structures with PBEsol, and then, with r²SCAN+rVV10, the best at each charge that the defect held. A relaxation stops, often at its first step in the second functional, once it is predicted to gain under 4 meV more in the first or 8 meV in the second, and that gain is counted. One that runs out of steps may have up to 50 meV left. The size correction (after Kumagai and Oba) uses a static permittivity of 13.5 to 14.3 by axis, from our DFT code's perturbation theory with r²SCAN. That functional gives this crystal a direct gap of only 0.42 eV, so the permittivity is a rough one, from a coarse k-mesh that avoids the points of high symmetry.", "Only the nearest neighbours are listed, so longer bonds may be left out.", "A shallow level's depth isn't the hybrid's own, since the model takes its mass and permittivity from the study in r²SCAN."], "caution": "Some of these results are doubtful; see the notes after them.", "values": {"host_band_gap_eV": 0.78, "stable_charges": [0, -1], "transition_levels": [{"charges": "0/-1", "above_valence_band_eV": 0.03, "below_conduction_band_eV": 0.75, "kind": "shallow acceptor"}]}, "structure": {"cell": {"a": 5.967, "b": 6.04, "c": 11.78}, "sites": [["Cd", "4c", 0, 0.25, 0.1157], ["Sn", "4c", 0, 0.25, 0.6237], ["As", "4a", 0.2479, 0, 0.25], ["P", "4b", 0.25, 0.5122, 0]], "relaxed_in": "r²SCAN+rVV10", "starting_structure": "a calculated one, made by putting other elements into a structure from the Materials Project or the Crystallography Open Database and relaxing it with the learned potential PET-OMat"}, "ground_state": {"method": "r²SCAN+rVV10", "program": "our DFT code", "energy_above_hull_meV_per_atom": 4, "magnetic_order": "none"}, "notes_on_the_results": {"notes": ["VASP then ran DD-RSH-CAM on three of the defect's structures and on the perfect cell, with the atoms held. Those are the states that were stable in r²SCAN or might become so, and the hybrid hasn't tested any other charge. The valence-band top is the perfect cell's highest level, moved by r²SCAN's step from its k-point to the true top, and the gap of 0.8 eV is DD-RSH-CAM's by our DFT code. These values leave out spin–orbit coupling, which narrows the ground state's gap by 0.04 eV. DD-RSH-CAM's share of exact exchange falls from 100% at short range to 8% at long range, which is the inverse of the crystal's electronic permittivity, and is half way between at 0.4 Å.", "As the Fermi level rises through the gap, the defect's charge goes from 0 to −1. (0/−1) is shallow: no deeper state of its hole was found, and a hydrogen-like model with a calculated band mass of 0.38 free-electron masses binds it by roughly 0.027 eV. No positive state was found to be stable in the gap (though the crossing (+1/−1) lies only 0.07 eV inside the valence band).", "Counting from the valence-band top, the study from r²SCAN+rVV10's energies, in HSE06's gap of 0.7 eV, has (0/−1) shallow, about 0.027 eV from the valence-band top by a hydrogen-like model.", "At a charge of −1, it has 2 Sn at 2.16 Å and 2 Cd at 2.26 Å, where As had 2 Sn at 2.60 Å and 2 Cd at 2.64 Å.", "In DD-RSH-CAM some of the charge is in a band at a charge of 0, so that state is left out.", "These further numbers aren't settled. A state at a charge of 0 isn't counted, since some of the charge is in a band. If it is counted, then by DD-RSH-CAM's own states, at +1, 0 and −1, (0/−1) lies 0.15 eV above the valence-band top. The energy of so spread a hole depends on the cell. At its one k-point, the perfect crystal's highest filled level lies 0.14 eV below the valence-band top, and the hole gains up to 0.14 eV by exchange with itself.", "Another form of this crystal is 2 meV per atom lower, so this one may be unstable to a distortion that this supercell can't hold.", "The remaining notes are on the crystal's structure and ground state.", "In r²SCAN+rVV10, a gap as narrow as this crystal's is often half the real one, or less."]}, "run_times": {"this_property": ["Our DFT code, r²SCAN DFPT permittivity and Born charges with their ground state (8 atoms, 200 k-points, further k-points of its own for the field's response): 2.2 min on 16 vCPUs (AMD EPYC).", "Our DFT code, RPA@r²SCAN dielectric matrix at one q-point with its ground state (8 atoms, 4 k-points, 885 empty bands, 150 eV screening cutoff): 20 s on 16 vCPUs (AMD EPYC).", "Our DFT code, DD-RSH-CAM single point (8 atoms, 75 k-points): 98 s on 16 vCPUs (AMD EPYC).", "Our DFT code, r²SCAN single point, 2 runs (8 atoms): 11 s (48 k-points) and 15 s (200 k-points) on 4 vCPUs (AMD EPYC).", "Our DFT code, r²SCAN single point with band energies (8 atoms, 135 k-points, bands at 115 k-points): 12 s on 16 vCPUs (AMD EPYC).", "Our DFT code, r²SCAN single point with band energies, 2 runs (8 atoms, bands at 4 k-points): 9 s (5×5×5 k-mesh) and 16 s (135 k-points) on 4 vCPUs (AMD EPYC).", "Our DFT code, HSE06 single point (8 atoms, 75 k-points): 52 s on 16 vCPUs (AMD EPYC).", "Our DFT code, r²SCAN DFPT permittivity and Born charges with their ground state (8 atoms, 48 k-points): 4.8 min on 4 vCPUs (AMD EPYC).", "Our DFT code, r²SCAN DFPT Γ-point phonons with their ground state (8 atoms, 48 k-points): 12 min on 16 vCPUs (AMD EPYC).", "pydefect, finite-size charge corrections, 9 runs: 2 s each on 4 vCPUs (AMD EPYC), summing to 18 s.", "Its runs, timed or not, include those on the perfect crystal, and the semilocal search for the defect's structures."]}}